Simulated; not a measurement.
{"fragment": "C2", "formula": "C2", "covered_by": "Al*, 13 in the cell, or 14.3 a nm²", "face": "CoAl(110)", "about": "Part of a network of reactions for the thermal atomic layer deposition of CoAl on itself. The slab was cut from the crystal at rev-vdW-DF2's lattice (a = 2.839 Å), and is 6.2 Å thick, with its lowest 50% of atoms held and Al and Co outermost. It's the face that NiAl and RhAl have lowest in rev-vdW-DF2, and its surface energy is 5% above that of CoAl's own lowest, (210), at the middle of the film's range of chemical potentials. In rev-vdW-DF2's tests of this slab with Cl, CO and an adatom, a finer k-mesh than the energies' moved an energy of adsorption by up to 0.02 eV (0.8%), a wider cell (where the site was the same) by 0.006 eV (0.3%), and more held layers by 0.04 eV (1.9%), where the percentages are of those energies' mean size. The clean slab has no moment in rev-vdW-DF2, but r²SCAN+rVV10 has a magnetic state that is 41 meV an atom lower, which isn't used.", "method": "Plane-wave PAW DFT in our DFT code. rev-vdW-DF2 made the structures and vibrations, from starts that learned potentials proposed, and r²SCAN+rVV10, optB88-vdW and RPBE are single points on those structures. optB88-vdW is close kin to rev-vdW-DF2, so their agreement shows little. RPBE has no dispersion, so it binds large fragments too weakly, to the slab and to each other. A star marks what is adsorbed. Energies are electronic, with no zero-point energy unless they say so. PET-MAD ran with D3 dispersion. The slab is Al32Co32, with its lowest 32 atoms held, in a cell of 0.91 nm² by 22.5 Å, with a dipole correction. Its k-mesh is 2×2 shifted for structures and 3×3 shifted for energies, which are extrapolated from a Gaussian smearing of 0.2 eV. Each energy had a search for lower electronic states. rev-vdW-DF2's also tested for a magnet, and the other methods have spin only where it found one. In a bond or a structure the slab's atoms are marked (s) and the layer's (l), and z is from the slab's highest atom under the layer alone. Atoms count as bonded within 1.22 times the sum of their covalent radii plus 0.1 Å, and hollows of different stacking aren't told apart. Wavenumbers are with the slab held still, so by the reduced mass the stretch of a bond to one of its atoms is too low, by up to about half where that atom is much the lighter. The layer is held still too, so the stretch of a heavy atom's bond to one of its light atoms can be several times too low. The layer serves as the surface. Its atoms stay near their places in the lowest arrangement found in which all touch the slab, and none of the slab's moves by over about 1.8 Å. Each energy is taken against that layer alone. Whatever the equation names is added to the whole layer. Whether such a layer would form, or last at a process's temperature, isn't tested here.", "the_layer_alone_in_rev-vdW-DF2": {"copies_by_their_bonds": {"Al to 2 Al and 2 Co": 8, "Al to 2 Al": 3, "no bond to the slab": 2}, "contacts_of_bonding_length_between_copies": {"Al–Al": 30}}, "known_errors": ["Against 9 binding energies of H, O and small molecules on Ru, Rh and Ir, derived from measurements, the mean absolute error was 0.33 eV (29% of the mean size) in rev-vdW-DF2, 0.49 (43%) in r²SCAN+rVV10, 0.33 (29%) in optB88-vdW and 0.29 (25%) in RPBE. In rev-vdW-DF2, all of them were too strong. RPBE's error is mostly that of NH₃ and two alkanes, which it binds too weakly or not at all. In rev-vdW-DF2, 7 differences between them of over 0.2 eV (0.61 on average) were 25% off, and 100% had the right sign. So rev-vdW-DF2 missed our pass mark (0.2 eV and 25%, with differences under 50% off and 85% right in sign). Trends between faces are barely tested. No measured case had a halogen, a precursor or a large ligand, or was on Mo or a compound.", "No measured case had B, Si, P, a bare cluster or a C–C scission, and the error in an energy of formation grows with each atom.", "That check is of clean faces. Among spectators only two values were checked, water's binding among O on Ru and CO's barrier to burning among O on Rh (with 0.44 of a layer, against the measured 0.5), and the mean absolute error was 0.18 eV (20% of the mean size) in rev-vdW-DF2, 0.33 (37%) in r²SCAN+rVV10, 0.18 (21%) in optB88-vdW and 0.27 (30%) in RPBE. These are too few for a pass.", "A lower arrangement may exist. A fragment that is no step's reactant has seldom had such a start.", "Of 161 random states and tops on covered faces, a search twice as long from another seed found one lower by over 0.1 eV for 29 (18%), by 1.12 eV at most, and only a higher one for 25. It found one for 1 of the 2 that had none.", "In 14 random cases with no spin in the narrower cells, VASP's r²SCAN+rVV10 gave the saddles' heights over their two ends within 0.008 eV of this program's on average (1.0% of their mean size), and 0.04 eV at worst."], "search": "The learned potential PET-MAD relaxed 40 starts, and then 16 changes to the lowest. Another learned potential relaxed the lowest again, with more starts. DFT relaxed 5 of the proposed structures.", "reaction": "2 CH4(g) → C2* + 4 H2(g)", "its_energy_eV": {"covered": {"rev-vdW-DF2": 3.8, "r²SCAN+rVV10": 4.13, "optB88-vdW": 3.65, "RPBE": 4.35, "range": "0.70 eV, 18% of their mean size (0.48 eV without RPBE)", "signs": "agree"}, "clean": {"rev-vdW-DF2": 3.45, "r²SCAN+rVV10": 3.76, "optB88-vdW": 3.41, "RPBE": 4.1}}, "rise_from_the_clean_face_eV": {"rev-vdW-DF2": 0.35, "r²SCAN+rVV10": 0.37, "optB88-vdW": 0.25, "RPBE": 0.25, "range": "0.12 eV, 39% of their mean size (0.12 eV without RPBE)", "signs": "agree"}, "in_rev-vdW-DF2": {"bonded": "C to 2 Al (×2)", "bonded_on_the_clean_face": "C to 1 Al and 2 Co (×2)", "bonds_to_the_slab_Å": {"C1–Al(l)": [1.99, 2.11], "C2–Al(l)": [1.99, 2.11]}, "own_bonds_Å": {"C1–C2": 1.27}, "bader_charge_e": -1.96, "bader_charges_e": {"C1": -0.98, "C2": -0.98}, "work_function_eV": {"the_layer_alone": 4.09, "with_it": 4.13}, "wavenumbers_cm-1": "243 279 385 395 476 1772", "structure_Å": "C1 0.00 0.00 3.23; C2 1.04 -0.73 3.23; Al(l) -0.45 -1.74 2.13; Al(l) -1.32 0.95 2.07; Al(l) 2.37 -1.66 2.07"}, "doubts": ["Some of these results are doubtful; see the notes after them."], "notes_on_the_results": {"doubts": ["In rev-vdW-DF2 1 of 5 starts of C2* didn't stay as they were. The lowest of those moved an atom of the surface by 2.5 Å, 0.48 eV below the given state, which may be short-lived.", "C2* on the clean face had the program's warning on its electronic state: unconfirmed nonmagnetic state."]}, "run_times": ["a search for a fragment's layers with the learned potential PET-MAD (84 atoms): 1,540 s on 16 vCPUs (AMD EPYC).", "anneals by molecular dynamics, and relaxations with a learned potential, and not DFT (77 atoms): 107 s on one shared H100.", "relaxations with a learned potential, and not DFT, 2 runs (77 to 79 atoms): 1 to 4 s each on one shared H100.", "rev-vdW-DF2 relaxation of a slab in our DFT code, 10 runs (77 to 79 atoms): 37 to 223 s each on 16 vCPUs (AMD EPYC, Intel Xeon).", "rev-vdW-DF2 single point on a slab in our DFT code, with a search for lower electronic states, 4 runs (77 to 79 atoms): 17 to 384 s each on 16 vCPUs (AMD EPYC).", "a search for a fragment's poses with the learned potential PET-MAD (79 atoms): 134 s on 16 vCPUs (AMD EPYC).", "r²SCAN+rVV10 single point on a slab in our DFT code, with a search for lower electronic states, 2 runs (77 to 79 atoms): 120 to 134 s each on 16 vCPUs (AMD EPYC).", "optB88-vdW single point on a slab in our DFT code, with a search for lower electronic states, 2 runs (77 to 79 atoms): 32 to 40 s each on 16 vCPUs (AMD EPYC).", "RPBE single point on a slab in our DFT code, with a search for lower electronic states, 2 runs (77 to 79 atoms): 22 to 30 s each on 16 vCPUs (AMD EPYC).", "rev-vdW-DF2 force constants of an adsorbate by finite differences in our DFT code (79 atoms): 103 s on 16 vCPUs (AMD EPYC)."]}